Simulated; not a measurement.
{"formula": "HgF", "space_group": "I4/mmm", "property": "relaxed structure and ground state", "method": {"name": "r²SCAN+rVV10", "program": "dft", "spin_orbit_shift_from": {"band gap": "r²SCAN+rVV10+SOC", "formation energy": "r²SCAN+rVV10+SOC"}, "in_general": "The crystal is relaxed with density functional theory in a plane-wave PAW code, using r²SCAN+rVV10, with spin. That is r²SCAN, a meta-GGA functional, with the nonlocal rVV10 term for dispersion forces. DFT starts from a learned potential's guess (PET-MAD or PET-OMat) where that lies near the starting structure, and from the starting structure too where the guess goes far. A few collinear magnetic orders are tried wherever a moment survives, and the relaxation keeps the starting symmetry unless such an order lowers it. All this is at 0 K, for perfectly ordered crystals, without zero-point energy, spin–orbit coupling or a Hubbard U."}, "values": {"volume_Å3_per_atom": 17.77, "density_g_per_cm3": 10.26, "formation_energy_eV_per_atom": -1.377, "cohesive_energy_eV_per_atom": 2.19, "band_gap_eV": 1.55, "least_direct_gap_eV": 2.88, "formation_energy_with_spin_orbit_eV_per_atom": -1.361, "band_gap_with_spin_orbit_eV": 1.57, "magnetic_order": "none"}, "structure": {"cell": {"a": 3.592, "c": 11.017}, "sites": [["Hg", "4e", 0, 0, 0.1148], ["F", "4e", 0, 0, 0.3105]], "relaxed_in": "r²SCAN+rVV10", "starting_structure": "a measured one from the Crystallography Open Database", "before_relaxation": {"space_group": "I4/mmm", "cell": {"a": 3.66, "c": 10.9}, "sites": [["Hg", "4e", 0, 0, 0.111], ["F", "4e", 0, 0, 0.323]]}}, "measured": ["Measured at an unlisted temperature: a = 3.660 Å and c = 10.900 Å (Wyckoff, Crystal Structures, volume 1, 1963; COD 9008977). The relaxed volume is 2.6% smaller. In the measured cell, the relaxed fractional coordinates put every atom within 0.14 Å of its measured place."], "notes_on_the_results": {"notes": ["Relaxed HgF: space group I4/mmm, 4 atoms in the primitive cell, 17.77 Å³ per atom, 10.26 g/cm³", "Neighbours: Hg has 5 F (1 at 2.16 and 4 at 2.67 Å) and 1 Hg at 2.53 Å. F has 5 Hg (1 at 2.16 and 4 at 2.67 Å).", "The strongest bonds, judged by their lengths, form separate Hg₂F₂ groups, and the shortest contact between those is Hg–F at 2.67 Å.", "Formation energy: −1.377 eV per atom, from solid Hg (space group R-3m) and F₂ molecules.", "Magnetism: no moments survive from a start with parallel spins.", "Band gap (r²SCAN+rVV10): 1.55 eV, indirect, from the zone-boundary point k = (0.5, 0.5, 0.5) to the zone-boundary point k = (0, 0, 1). The least direct gap is 2.88 eV, at the zone-boundary point k = (0, 0, 1). Here k is in the reciprocal axes of the conventional cell.", "Band gap in r²SCAN+rVV10, with spin–orbit coupling: 1.57 eV, against 1.55 eV without it. With it the least direct gap is 2.93 eV.", "In r²SCAN+rVV10 the coupling raises the formation energy by 0.016 eV per atom, to −1.361."]}, "run_times": {"this_calculation": ["r²SCAN+rVV10 single point, 2 runs (4 atoms): 3 s (147 k-points, spin-polarised) and 4 s (100 k-points) on 4 vCPUs.", "r²SCAN+rVV10 relaxation, 2 runs (4 atoms): 4 s (512 k-points, 2 steps) and 5 s (147 k-points, 9 steps) on 4 vCPUs (AMD EPYC).", "r²SCAN+rVV10 single point with band energies, 2 runs (4 atoms, 147 k-points): 3 s (bands at 87 k-points) and 3 s (bands at 13 k-points) on 4 vCPUs (AMD EPYC).", "r²SCAN+rVV10+SOC single point with band energies (4 atoms, 100 k-points, bands at 9 k-points): 6 s on 4 vCPUs (Intel Xeon).", "Together these used 1.9 vCPU-minutes."]}}